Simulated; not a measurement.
{"formula": "BaCaMgAsP", "space_group": "Cmc2_1", "property": "effective masses", "method": {"name": "r²SCAN+rVV10 without spin–orbit coupling or phonons, as the bare bands' conductivity masses, averaged over each edge's carriers at 300 K", "program": "The DFT code and BoltzTraP2 26.3.1", "known_error": "In our tests against HSE06 with spin–orbit coupling, r²SCAN's mean masses were 8% off for the electrons of 12 semiconductors and 13% off for the holes of nine, which were mostly too light."}, "notes": ["A carrier's mass is the harmonic mean over directions.", "The distance to the next band is the least at one k-point, among the states within 0.1 eV of the edge.", "Coordinates of k are in the reciprocal axes of the conventional cell."], "caution": "The crystal's structure or ground state is in some doubt; see the notes after the results.", "structure": {"cell": {"a": 4.394, "b": 17.381, "c": 7.118}, "sites": [["Ba", "4a", 0, 0.2018, 0], ["Ca", "4a", 0, 0.0287, 0.309], ["Mg", "4a", 0, 0.4066, 0.1412], ["As", "4a", 0, 0.4443, 0.5171], ["P", "4a", 0, 0.1613, 0.5511]], "relaxed_in": "r²SCAN+rVV10", "starting_structure": "a calculated one from the Open Quantum Materials Database"}, "values": {"electron_mass_mₑ": 0.38, "electron_masses_by_direction_mₑ": {"along a": 0.18, "along c": 0.73, "along b": 1.0}, "electron_density_of_states_mass_mₑ": 0.49, "effective_density_of_conduction_states_at_300_K_per_cm3": 8.5e+18, "conduction_bottom_at": "zone-boundary point k = (0, 1, 0)", "distance_to_the_next_conduction_band_eV": 1.26, "hole_mass_mₑ": 0.51, "hole_masses_by_direction_mₑ": {"along c": 0.23, "along a": 1.1, "along b": 1.4}, "hole_density_of_states_mass_mₑ": 0.65, "effective_density_of_valence_states_at_300_K_per_cm3": 1.3e+19, "valence_top_at": "Γ", "distance_to_the_next_valence_band_eV": 0.2}, "ground_state": {"method": "r²SCAN+rVV10", "program": "dft", "energy_above_hull_meV_per_atom": 4, "magnetic_order": "none"}, "notes_on_the_results": {"notes": ["The remaining notes are on the crystal's structure and ground state.", "At its size, the gap in r²SCAN+rVV10 is typically 20 to 40% too narrow, by our tests, and can be under half the real one."]}, "run_times": {"this_property": ["r²SCAN+rVV10 single point with band energies (10 atoms, 40 k-points, bands at 42 k-points): 25 s on 4 vCPUs (AMD EPYC).", "r²SCAN+rVV10 single point with band energies, 5 runs (10 atoms, 40 k-points): from 15 s (bands at 128 k-points) to 35 s (bands at 320 k-points) on 16 vCPUs (AMD EPYC), summing to 1.8 min.", "BoltzTraP2, band interpolation and Boltzmann transport (10 atoms, 4 bands, 642 irreducible k-points): 16 s on 4 vCPUs (AMD EPYC).", "Together these used 31 vCPU-minutes."]}}